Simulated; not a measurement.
{"step": "TiF4* + AlCl3* → AlCl3F* + TiF3*", "face": "Al₃Ti(110)", "about": "Part of a network of reactions for the thermal atomic layer deposition of Al3Ti on itself. The slab was cut from the crystal at rev-vdW-DF2's lattice (a = 3.833, c = 8.610 Å), and is 8.1 Å thick, with its lowest 57% of atoms held and Al outermost. In rev-vdW-DF2 it had the lowest surface energy of 23 endings of 9 low-index faces that aren't polar, each in its smallest cell, at chemical potentials midway between those of the film's equilibria with its two neighbouring solids. In rev-vdW-DF2's tests of this slab with Cl, CO and an adatom, a finer k-mesh than the energies' moved an energy of adsorption by up to 0.03 eV (1.9%), a wider cell (where the site was the same) by 0.007 eV (0.5%), and more held layers by 0.07 eV (4.5%), where the percentages are of those energies' mean size.", "method": "Plane-wave PAW DFT in our DFT code. rev-vdW-DF2 made the structures and vibrations, from starts that learned potentials proposed, and r²SCAN+rVV10, optB88-vdW and RPBE are single points on those structures. optB88-vdW is close kin to rev-vdW-DF2, so their agreement shows little, and RPBE has no dispersion, so it binds large fragments too weakly. A star marks what is adsorbed. Each fragment is alone in its cell on a clean face, where a film that grows is crowded and rough. Energies are electronic, with no zero-point energy unless they say so. The slab is Al66Ti18, with its lowest 48 atoms held, in a cell of 1.40 nm² by 25 Å, with a dipole correction. Its k-mesh is 2×2 shifted for structures and 3×3 shifted for energies, which are extrapolated from a Gaussian smearing of 0.2 eV. Each energy had a search for lower electronic states. rev-vdW-DF2's also tested for a magnet, and the other methods have spin only where it found one. Wavenumbers are with the slab held still, so by the reduced mass the stretch of a bond to one of its atoms is too low, by up to about half where that atom is much the lighter. Reactants and products are each at their lowest found, and apart, from runs that aren't among those timed here. For a metal complex that any cycle doses, a whole silane, H2, O2, O3 and N2O, that is only among the forms in which it lands from the gas. Atoms count as bonded within 1.22 times the sum of their covalent radii plus 0.1 Å, and hollows of different stacking aren't told apart.", "search": "The learned potential PET-MAD began 18 scans and 40 guesses with the bonds half made, and refined the lowest, which it also tried at 24 other places. Another learned potential climbed from 32 copies of the lowest tops. DFT tried 1 of the lowest paths, and a lower one may exist. Moves between sites and conformers are taken to be faster than the step. One calculator jumped between all these structures, which is the likely cause of any warning on its trajectory's energy.", "known_errors": ["Against 15 barriers of small molecules on Ru, Rh, Ir and NiAl, derived from measurements (three are those of functionals that match molecular beams, one of them RPBE), the mean absolute error was 0.41 eV (46% of the mean size) in rev-vdW-DF2, 0.50 (55%) in r²SCAN+rVV10, 0.35 (39%) in optB88-vdW and 0.16 (18%) in RPBE. On average rev-vdW-DF2 put the 7 from the gas 0.56 eV (77%) too low, the 5 splittings on the surface 0.29 eV (31%) too low and the 3 recombinations 0.28 eV (22%) too high. In rev-vdW-DF2, 29 differences between them of over 0.2 eV (0.87 on average) were 58% off, and 86% had the right sign. So rev-vdW-DF2 missed our pass mark (0.2 eV and 25%, with differences under 50% off and 85% right in sign). RPBE met it. Trends between faces are barely tested. No measured case had a halogen, a precursor or a large ligand, or was on Mo or a silicide.", "In all 26 whole reactions that were checked against tabulated enthalpies (of metal halides, carbonyls and RuO₄), all four methods put the way from the gaseous precursor to the film too far uphill, by a mean 1.6 to 1.9 eV a molecule (47% to 57% of the mean size). Their spread doesn't show this error, and how it's shared among the steps is unknown.", "A random 162 steps were searched again on PET-MAD alone, about three times as hard and from another seed. In rev-vdW-DF2 its top was over 0.1 eV lower (about 14% of a typical barrier) in 24, and that much higher in 11. Only 10 of the lower ones were converged saddles that lead to the products, and those were at most 0.5 eV lower.", "As a test of the program alone, VASP made r²SCAN+rVV10 single points on the same structures for 1099 steps of smaller fragments without spin. Its barriers differed from our DFT code's by a mean 0.004 eV (0.6% of their mean size), and by at most 0.03."], "outcome": "The top is a saddle that was converged on DFT's forces, with a negative curvature along its mode. DFT relaxations from its two sides gave the structures before and after it. Those could stop at 0.05 eV/Å, so either may be a shelf and no true minimum.", "top_above_the_reactants_eV": {"rev-vdW-DF2": 0.95, "r²SCAN+rVV10": 1.03, "optB88-vdW": 0.97, "RPBE": 1.04, "range": "0.09 eV, 9% of their mean size (0.08 eV without RPBE)"}, "reaction_energy_eV": {"rev-vdW-DF2": 0.87, "r²SCAN+rVV10": 0.81, "optB88-vdW": 0.88, "RPBE": 0.9, "range": "0.09 eV, 10% of their mean size (0.07 eV without RPBE)", "signs": "agree"}, "rates": {"about": "By transition-state theory, at kT/h over the highest in free energy of the top and the two sides, with no tunnelling, diffusion or count of equivalent paths. Where two fragments meet, a constant is per site, and is to be multiplied by both coverages. The adsorbate's atoms vibrate harmonically on a rigid slab, with imaginary modes and those under 50 cm⁻¹ raised to that, which understates the entropy of what is loosely bound.", "°C": [200, 300, 400], "forward": {"rev-vdW-DF2_zero_point_change_to_the_top_eV": -0.02, "rev-vdW-DF2_prefactor_over_the_top_at_300_°C_per_s": "4.5e+12", "log10_rate_constant_per_s": {"rev-vdW-DF2": [2.7, 4.5, 5.7], "r²SCAN+rVV10": [2.0, 3.9, 5.2], "optB88-vdW": [2.6, 4.4, 5.6], "RPBE": [1.8, 3.8, 5.1], "range": [0.9, 0.7, 0.6], "range_without_RPBE": [0.7, 0.6, 0.5]}}, "backward": {"rev-vdW-DF2_zero_point_change_to_the_top_eV": -0.01, "rev-vdW-DF2_prefactor_over_the_top_at_300_°C_per_s": "4.8e+12", "log10_rate_constant_per_s": {"rev-vdW-DF2": [11.9, 12.0, 12.1], "r²SCAN+rVV10": [10.5, 10.9, 11.1], "optB88-vdW": [11.8, 12.0, 12.1], "RPBE": [11.3, 11.6, 11.8], "range": [1.4, 1.1, 1.0], "range_without_RPBE": [1.4, 1.1, 1.0]}}}, "in_rev-vdW-DF2": {"apart": {"TiF4*": "Ti to 4 Al and 1 Ti; F to 1 Al (×4)", "AlCl3*": "Al to 4 Al and 1 Ti; Cl to 1 Al (×2)", "AlCl3F*": "Al to 4 Al and 1 Ti; Cl to 1 Al (×3); F to 1 Al", "TiF3*": "Ti to 4 Al and 1 Ti; F to 1 Al (×3)"}, "along_the_path": {"before": {"eV_against_the_top_on_the_structures_mesh": -0.88, "parting_Ti1–F5_Å": 1.98, "forming_F5–Al6_Å": 3.33, "bonded": "Ti to 4 Al and 1 Ti; F to 1 Al (×4); Al to 4 Al and 1 Ti; Cl to 1 Al (×2)"}, "top": {"eV_against_the_top_on_the_structures_mesh": 0.0, "parting_Ti1–F5_Å": 2.99, "forming_F5–Al6_Å": 2.11, "bonded": "Ti to 4 Al and 1 Ti; F to 1 Al (×4); Al to 4 Al and 1 Ti; Cl to 1 Al (×3)"}, "after": {"eV_against_the_top_on_the_structures_mesh": -0.01, "parting_Ti1–F5_Å": 3.23, "forming_F5–Al6_Å": 1.95, "bonded": "Ti to 4 Al and 1 Ti; F to 1 Al (×4); Al to 4 Al and 1 Ti; Cl to 1 Al (×3)"}}, "at_the_top": {"bonds_to_the_slab_Å": {"Ti1–Ti(s)": [2.6], "Ti1–Al(s)": [2.83, 2.87, 2.87, 3.02], "F2–Al(s)": [1.89], "F3–Al(s)": [1.88], "F4–Al(s)": [1.92], "F5–Al(s)": [1.82], "Al6–Ti(s)": [2.75], "Al6–Al(s)": [2.82, 2.86, 2.93, 3.0], "Cl7–Al(s)": [2.43], "Cl8–Al(s)": [2.3], "Cl9–Al(s)": [2.56]}, "own_bonds_Å": {"Ti1–F2": 1.97, "Ti1–F3": 1.97, "Ti1–F4": 1.96, "F5–Al6": 2.11, "Al6–Cl7": 2.33, "Al6–Cl8": 2.55, "Al6–Cl9": 2.28}, "bader_charge_e": -3.37, "bader_charges_e": {"Ti1": 1.21, "F2": -0.84, "F3": -0.84, "F4": -0.84, "F5": -0.95, "Al6": 1.41, "Cl7": -0.84, "Cl8": -0.85, "Cl9": -0.83}, "work_function_eV": {"clean": 4.3, "with_it": 4.77}, "d_band_centre_of_the_bonded_atoms_when_clean_eV": 1.23, "largest_move_of_a_slab_atom_Å": 0.15, "wavenumbers_cm-1": "106i 55 64 88 100 112 126 138 142 150 154 165 175 193 194 202 244 250 267 290 309 318 382 415 435 441 495", "structure_Å": "Ti1 0.00 0.00 1.35; F2 1.12 1.54 1.84; F3 1.25 -1.45 1.81; F4 -1.42 -1.26 1.83; F5 -1.42 2.60 1.72; Al6 -2.75 4.23 1.46; Cl7 -4.17 2.67 2.45; Cl8 -4.38 5.99 2.35; Cl9 -1.18 5.53 2.47; Ti(s) -0.10 0.06 -1.25; Al(s) -1.53 -2.08 0.09; Al(s) 1.32 2.21 0.07; Al(s) 1.32 -2.15 0.06; Al(s) -1.46 2.24 -0.06; Ti(s) -2.82 4.35 -1.29; Al(s) -4.23 2.21 0.07; Al(s) -1.41 6.44 0.09; Al(s) -4.20 6.48 0.11"}}, "doubts": ["Some of these results are doubtful; see the notes after them."], "notes_on_the_results": {"doubts": ["TiF3* has a moment in r²SCAN+rVV10 that differs from rev-vdW-DF2's by over 2 μB, so that energy may include the slab's own magnetism."]}, "run_times": ["a search for a fragment's poses with the learned potential PET-MAD (89 atoms): 712 s on 16 vCPUs (Intel Xeon).", "a search for a step's saddles with the learned potential PET-MAD (93 atoms): 1,409 s on 16 vCPUs (AMD EPYC).", "rev-vdW-DF2 search for a saddle and its ends in our DFT code, with the learned potential PET-MAD choosing the steps (93 atoms): 675 s on 16 vCPUs (Intel Xeon).", "rev-vdW-DF2 relaxation of a slab in our DFT code (84 atoms): 22 s on 16 vCPUs (AMD EPYC).", "rev-vdW-DF2 single point on a slab in our DFT code, with a search for lower electronic states, 3 runs (84 to 93 atoms): 16 to 1,180 s each on 16 vCPUs (AMD EPYC, Intel Xeon).", "r²SCAN+rVV10 single point on a slab in our DFT code, with a search for lower electronic states, 2 runs (84 to 93 atoms): 87 to 282 s each on 16 vCPUs (AMD EPYC, Intel Xeon).", "optB88-vdW single point on a slab in our DFT code, with a search for lower electronic states, 2 runs (84 to 93 atoms): 23 to 105 s each on 16 vCPUs (AMD EPYC, Intel Xeon).", "RPBE single point on a slab in our DFT code, with a search for lower electronic states, 2 runs (84 to 93 atoms): 21 to 25 s each on 16 vCPUs (AMD EPYC).", "searches for saddles and their ends with a learned potential, and not DFT (93 atoms): 31 s on one shared H100.", "rev-vdW-DF2 force constants of an adsorbate by finite differences in our DFT code, 2 runs (93 atoms): 343 to 374 s each on 16 vCPUs (AMD EPYC)."]}